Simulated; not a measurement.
{"step": "Mo(HN(CH3)2)(N(CH3)2)3(NH2)* → Mo(N(CH3)2)3(NH2)* + HN(CH3)2*", "face": "β-Mo₂N(001)", "about": "Part of a network of reactions for the thermal atomic layer deposition of Mo2N on itself. The slab was cut from the crystal at rev-vdW-DF2's lattice (a = 4.244, c = 7.987 Å), and is 10.3 Å thick, with its lowest 67% of atoms held and Mo and N outermost. In rev-vdW-DF2 it had the lowest surface energy of 12 endings with the film's own formula, of 8 low-index faces that aren't polar, each in its smallest cell. In rev-vdW-DF2's tests of this slab with Cl, CO and an adatom, a finer k-mesh than the energies' moved an energy of adsorption by up to 0.03 eV (1.3%), a wider cell (where the site was the same) by 0.01 eV (0.4%), and more held layers by 0.01 eV (0.6%), where the percentages are of those energies' mean size. In rev-vdW-DF2 3.5% of the bulk crystal's phonon modes are imaginary, down to 125i cm⁻¹, so it may distort, though this slab didn't. By that functional's static energies this ending would take up more N wherever the film is stable, so a lone fragment here binds to a face that would probably be partly covered. Vibrations are taken on a rigid slab, so by the reduced mass the stretch of a bond to one of its N, other than H's, can be a quarter or more too low. The film is taken to be this form of the crystal, though it may grow in another, or be amorphous.", "method": "Plane-wave PAW DFT in our DFT code. rev-vdW-DF2 made the structures and vibrations, from starts that learned potentials proposed, and r²SCAN+rVV10, optB88-vdW and RPBE are single points on those structures. optB88-vdW is close kin to rev-vdW-DF2, so their agreement shows little, and RPBE has no dispersion, so it binds large fragments too weakly. A star marks what is adsorbed. Each fragment is alone in its cell on a clean face, where a film that grows is crowded and rough. Energies are electronic, with no zero-point energy unless they say so. The slab is Mo108N54, with its lowest 108 atoms held, in a cell of 1.62 nm² by 30 Å, with a dipole correction. Its k-mesh is 2×2 shifted for structures and 2×2 shifted for energies, which are extrapolated from a Gaussian smearing of 0.2 eV. Each energy had a search for lower electronic states. rev-vdW-DF2's also tested for a magnet, and the other methods have spin only where it found one. Wavenumbers are with the slab held still, so by the reduced mass the stretch of a bond to one of its atoms is too low, by up to about half where that atom is much the lighter. Reactants and products are each at their lowest found, and apart, from runs that aren't among those timed here. Atoms count as bonded within 1.22 times the sum of their covalent radii plus 0.1 Å, and hollows of different stacking aren't told apart.", "search": "The learned potential PET-MAD began 18 scans and 40 guesses with the bonds half made, and refined the lowest, which it also tried at 24 other places. Another learned potential climbed from 32 copies of the lowest tops. DFT tried 2 of the lowest paths, and a lower one may exist. Moves between sites and conformers are taken to be faster than the step. One calculator jumped between all these structures, which is the likely cause of any warning on its trajectory's energy.", "known_errors": ["Against 15 barriers of small molecules on Ru, Rh, Ir and NiAl, derived from measurements (three are those of functionals that match molecular beams, one of them RPBE), the mean absolute error was 0.41 eV (46% of the mean size) in rev-vdW-DF2, 0.50 (55%) in r²SCAN+rVV10, 0.35 (39%) in optB88-vdW and 0.16 (18%) in RPBE. On average rev-vdW-DF2 put the 7 from the gas 0.56 eV (77%) too low, the 5 splittings on the surface 0.29 eV (31%) too low and the 3 recombinations 0.28 eV (22%) too high. In rev-vdW-DF2, 29 differences between them of over 0.2 eV (0.87 on average) were 58% off, and 86% had the right sign. So rev-vdW-DF2 missed our pass mark (0.2 eV and 25%, with differences under 50% off and 85% right in sign). RPBE met it. Trends between faces are barely tested. No measured case had a halogen, a precursor or a large ligand, or was on Mo or a silicide.", "In all 26 whole reactions that were checked against tabulated enthalpies (of metal halides, carbonyls and RuO₄), all four methods put the way from the gaseous precursor to the film too far uphill, by a mean 1.6 to 1.9 eV a molecule (47% to 57% of the mean size). Their spread doesn't show this error, and how it's shared among the steps is unknown.", "A random 162 steps were searched again on PET-MAD alone, about three times as hard and from another seed. In rev-vdW-DF2 its top was over 0.1 eV lower (about 14% of a typical barrier) in 24, and that much higher in 11. Only 10 of the lower ones were converged saddles that lead to the products, and those were at most 0.5 eV lower.", "As a test of the program alone, VASP made r²SCAN+rVV10 single points on the same structures for 1099 steps of smaller fragments without spin. Its barriers differed from our DFT code's by a mean 0.004 eV (0.6% of their mean size), and by at most 0.03."], "outcome": "The top is a saddle that was converged on DFT's forces, with a negative curvature along its mode. DFT relaxations from its two sides gave the structures before and after it. Those could stop at 0.05 eV/Å, so either may be a shelf and no true minimum.", "top_above_the_reactants_eV": {"rev-vdW-DF2": 0.71, "r²SCAN+rVV10": 0.8, "optB88-vdW": 0.7, "RPBE": 0.37, "range": "0.43 eV, 67% of their mean size (0.10 eV without RPBE)"}, "reaction_energy_eV": {"rev-vdW-DF2": -1.15, "r²SCAN+rVV10": -0.73, "optB88-vdW": -1.15, "RPBE": -1.49, "range": "0.76 eV, 67% of their mean size (0.42 eV without RPBE)", "signs": "agree"}, "rates": {"about": "By transition-state theory, at kT/h over the highest in free energy of the top and the two sides, with no tunnelling, diffusion or count of equivalent paths. Where two fragments meet, a constant is per site, and is to be multiplied by both coverages. The adsorbate's atoms vibrate harmonically on a rigid slab, with imaginary modes and those under 50 cm⁻¹ raised to that, which understates the entropy of what is loosely bound.", "°C": [200, 300, 400], "forward": {"rev-vdW-DF2_zero_point_change_to_the_top_eV": -0.08, "rev-vdW-DF2_prefactor_over_the_top_at_300_°C_per_s": "1.6e+14", "log10_rate_constant_per_s": {"rev-vdW-DF2": [7.3, 8.6, 9.5], "r²SCAN+rVV10": [6.4, 7.9, 8.9], "optB88-vdW": [7.5, 8.8, 9.7], "RPBE": [10.9, 11.6, 12.1], "range": [4.5, 3.7, 3.2], "range_without_RPBE": [1.1, 0.9, 0.8]}}, "backward": {"rev-vdW-DF2_zero_point_change_to_the_top_eV": -0.02, "rev-vdW-DF2_prefactor_over_the_top_at_300_°C_per_s": "4.4e+12", "log10_rate_constant_per_s": {"rev-vdW-DF2": [-6.9, -3.5, -1.1], "r²SCAN+rVV10": [-3.4, -0.6, 1.4], "optB88-vdW": [-6.8, -3.4, -1.0], "RPBE": [-7.0, -3.5, -1.1], "range": [3.6, 2.9, 2.5], "range_without_RPBE": [3.5, 2.9, 2.5]}}}, "in_rev-vdW-DF2": {"apart": {"Mo(HN(CH3)2)(N(CH3)2)3(NH2)*": "Mo to 4 Mo; N to 1 Mo (×4)", "Mo(N(CH3)2)3(NH2)*": "Mo to 4 Mo; N to 1 Mo (×3)", "HN(CH3)2*": "N to 1 Mo"}, "along_the_path": {"before": {"eV_against_the_top_on_the_structures_mesh": -0.69, "parting_Mo1–N6_Å": 2.42, "bonded": "Mo to 4 Mo; N to 1 Mo (×4)"}, "top": {"eV_against_the_top_on_the_structures_mesh": 0.0, "parting_Mo1–N6_Å": 3.18, "bonded": "Mo to 4 Mo; N to 1 Mo (×4)"}, "after": {"eV_against_the_top_on_the_structures_mesh": -0.09, "parting_Mo1–N6_Å": 3.57, "bonded": "Mo to 4 Mo; N to 1 Mo (×4); H to 1 Mo"}}, "at_the_top": {"bonds_to_the_slab_Å": {"Mo1–Mo(s)": [2.72, 2.85, 2.92, 2.94], "N16–Mo(s)": [2.22], "N25–Mo(s)": [2.19], "N34–Mo(s)": [2.22], "N39–Mo(s)": [2.14]}, "own_bonds_Å": {"C2–N6": 1.44, "N6–C8": 1.44, "Mo1–N16": 2.23, "C12–N16": 1.48, "N16–C17": 1.48, "Mo1–N25": 2.38, "C21–N25": 1.49, "N25–C26": 1.48, "Mo1–N34": 2.29, "C30–N34": 1.48, "N34–C35": 1.48, "Mo1–N39": 2.13}, "bader_charge_e": -1.0, "bader_charges_e": {"Mo1": 1.07, "C2": 0.39, "N6": -1.08, "C8": 0.39, "C12": 0.29, "N16": -1.06, "C17": 0.29, "C21": 0.26, "N25": -1.05, "C26": 0.3, "C30": 0.29, "N34": -1.08, "C35": 0.3, "N39": -1.17}, "work_function_eV": {"clean": 4.16, "with_it": 3.15}, "d_band_centre_of_the_bonded_atoms_when_clean_eV": -0.31, "moment_of_the_cell_μB": 0.74, "largest_move_of_a_slab_atom_Å": 0.16, "wavenumbers_cm-1": "460i 42 57 61 79 94 100 105 112 135 151 157 169 177 188 191 203 207 216 233 244 251 254 267 275 292 293 300 322 328 356 365 390 393 407 429 455 489 493 507 551 557 582 633 666 714 873 878 887 923 974 976 980 1020 1044 1048 1059 1061 1066 1074 1095 1101 1106 1110 1146 1150 1161 1168 1179 1227 1348 1348 1360 1381 1386 1389 1395 1398 1401 1410 1413 1417 1419 1421 1428 1431 1433 1434 1440 1447 1467 1470 1480 1495 1500 1552 2766 2789 2794 2798 2815 2847 2851 2855 2862 2864 2884 2888 2890 2892 2908 2916 2939 3004 3021 3021 3060 3086 3116 3172 3384 3428 3442", "structure_Å": "Mo1 0.00 0.00 1.79; C2 -0.05 0.89 5.56; H3 1.03 1.08 5.42; H4 -0.24 0.83 6.65; H5 -0.60 1.77 5.18; N6 -0.53 -0.30 4.91; H7 -1.03 -0.22 4.03; C8 0.06 -1.56 5.30; H9 -0.10 -1.73 6.38; H10 -0.43 -2.38 4.76; H11 1.15 -1.62 5.10; C12 -2.83 -1.46 2.58; H13 -2.42 -2.39 2.19; H14 -2.76 -1.47 3.69; H15 -3.91 -1.46 2.33; N16 -2.20 -0.24 2.02; C17 -3.01 0.84 2.63; H18 -2.76 1.81 2.20; H19 -4.08 0.65 2.44; H20 -2.87 0.89 3.73; C21 3.35 0.85 2.41; H22 3.16 1.85 2.02; H23 4.37 0.52 2.09; H24 3.39 0.92 3.52; N25 2.36 -0.16 1.96; C26 2.91 -1.39 2.57; H27 3.99 -1.50 2.31; H28 2.86 -1.33 3.68; H29 2.43 -2.31 2.23; C30 -1.10 3.32 2.30; H31 -1.47 3.28 3.35; H32 -0.64 4.32 2.15; H33 -2.03 3.26 1.68; N34 -0.10 2.27 2.03; C35 1.03 2.71 2.88; H36 1.70 3.42 2.34; H37 0.66 3.24 3.77; H38 1.61 1.87 3.24; N39 0.05 -2.12 1.98; H40 0.85 -2.57 2.42; H41 -0.78 -2.56 2.38; Mo(s) -2.05 -0.16 -0.19; Mo(s) 2.14 -0.16 -0.22; Mo(s) 0.05 -2.17 -0.16; Mo(s) 0.08 1.90 -0.15"}}, "notes": ["Whatever has over nine atoms other than H is in a wider cell than the rest. Each energy is taken against its own cell's clean slab."], "doubts": ["Some of these results are doubtful; see the notes after them."], "notes_on_the_results": {"doubts": ["Mo(HN(CH3)2)(N(CH3)2)3(NH2)* has a moment in r²SCAN+rVV10 that differs from rev-vdW-DF2's by over 2 μB, so that energy may include the slab's own magnetism.", "The top has a moment in r²SCAN+rVV10 that differs from rev-vdW-DF2's by over 2 μB, so that energy may include the slab's own magnetism."]}, "run_times": ["a search for a fragment's poses with the learned potential PET-MAD (203 atoms): 2,789 s on 16 vCPUs (AMD EPYC).", "a search for a step's saddles with the learned potential PET-MAD (203 atoms): 3,372 s on 16 vCPUs (Intel Xeon).", "rev-vdW-DF2 search for a saddle and its ends in our DFT code, with the learned potential PET-MAD choosing the steps, 2 runs (203 atoms): 3,486 to 7,246 s each on 16 vCPUs (AMD EPYC, Intel Xeon).", "rev-vdW-DF2 relaxation of a slab in our DFT code (162 atoms): 446 s on 16 vCPUs (Intel Xeon).", "rev-vdW-DF2 single point on a slab in our DFT code, with a search for lower electronic states, 3 runs (162 to 203 atoms): 199 to 914 s each on 16 vCPUs (AMD EPYC, Intel Xeon).", "r²SCAN+rVV10 single point on a slab in our DFT code, with a search for lower electronic states, 2 runs (162 to 203 atoms): 519 to 2,729 s each on 16 vCPUs (Intel Xeon).", "optB88-vdW single point on a slab in our DFT code, with a search for lower electronic states, 2 runs (162 to 203 atoms): 121 to 577 s each on 16 vCPUs (AMD EPYC, Intel Xeon).", "RPBE single point on a slab in our DFT code, with a search for lower electronic states, 2 runs (162 to 203 atoms): 101 to 671 s each on 16 vCPUs (AMD EPYC, Intel Xeon).", "searches for saddles and their ends with a learned potential, and not DFT (203 atoms): 43 s on one shared H100.", "rev-vdW-DF2 force constants of an adsorbate by finite differences in our DFT code, 7 runs (203 atoms): 3,510 to 12,728 s each on 16 vCPUs (AMD EPYC, Intel Xeon)."]}